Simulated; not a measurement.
{"formula": "Ru4Al3B2", "space_group": "P4/mmm", "property": "Raman spectrum", "method": {"name": "harmonic modes at Γ, from force constants by perturbation theory in r²SCAN", "program": "The DFT code, with our own scripts for the modes and their symmetries", "known_error": "In our tests on 8 metals, half of 23 measured Raman lines were met within 2.1%, but three were 13 to 15% off."}, "notes": ["Only a few kinds of bond are examined in naming a mode's motion, so it may also stretch others.", "The lines' areas aren't calculated.", "The k-points can move a metal's low modes far: in our tests a denser mesh raised one by half in one metal, and made a large imaginary one real in another."], "caution": "Some of these results are doubtful; see the notes after them.", "structure": {"cell": {"a": 8.484, "c": 2.926}, "sites": [["Ru", "4j", 0.3239, 0.3239, 0], ["Ru", "4l", 0.2551, 0, 0], ["Al", "1b", 0, 0, 0.5], ["Al", "1d", 0.5, 0.5, 0.5], ["Al", "4o", 0.1536, 0.5, 0.5], ["B", "4k", 0.1942, 0.1942, 0.5]], "relaxed_in": "r²SCAN", "starting_structure": "a calculated one from the Materials Project"}, "values": {"lines_allowed_by_symmetry": 16, "strongest_line_cm-1": null, "strongest_line_percent_of_area": null, "strongest_line_efficiency_1e-9_per_cm_per_sr": null, "total_efficiency_1e-9_per_cm_per_sr": null, "lines": [{"frequency_cm-1": 102, "symmetry": "Eg", "kinetic_energy_and_motion": "Ru 96%"}, {"frequency_cm-1": 139, "symmetry": "Eg", "kinetic_energy_and_motion": "Ru 82%, Al 17%"}, {"frequency_cm-1": 140, "symmetry": "B2g", "kinetic_energy_and_motion": "Ru 97%"}, {"frequency_cm-1": 148, "symmetry": "B1g", "kinetic_energy_and_motion": "Ru 97%"}, {"frequency_cm-1": 166, "symmetry": "A1g", "kinetic_energy_and_motion": "Ru 100%"}, {"frequency_cm-1": 207, "symmetry": "B1g", "kinetic_energy_and_motion": "Ru 90%"}, {"frequency_cm-1": 247, "symmetry": "Eg", "kinetic_energy_and_motion": "Al 80%, Ru 19%"}, {"frequency_cm-1": 254, "symmetry": "A1g", "kinetic_energy_and_motion": "Ru 96%"}, {"frequency_cm-1": 284, "symmetry": "B2g", "kinetic_energy_and_motion": "Ru 91%"}, {"frequency_cm-1": 293, "symmetry": "B2g", "kinetic_energy_and_motion": "Al 89%"}, {"frequency_cm-1": 402, "symmetry": "B1g", "kinetic_energy_and_motion": "Al 85%"}, {"frequency_cm-1": 413, "symmetry": "A1g", "kinetic_energy_and_motion": "Al 97%"}, {"frequency_cm-1": 513, "symmetry": "Eg", "kinetic_energy_and_motion": "B 97%; stretches Ru–B"}, {"frequency_cm-1": 555, "symmetry": "B1g", "kinetic_energy_and_motion": "B 92%; stretches Ru–B"}, {"frequency_cm-1": 582, "symmetry": "B2g", "kinetic_energy_and_motion": "B 95%; stretches Ru–B"}, {"frequency_cm-1": 637, "symmetry": "A1g", "kinetic_energy_and_motion": "B 93%; stretches Ru–B"}], "optical_modes_by_where_symmetry_allows_them": {"Raman": "4A1g + 4B1g + 4B2g + 4Eg", "infrared": "5A2u + 9Eu", "neither Raman nor infrared": "4A2g + 2B1u + 2B2u"}}, "ground_state": {"method": "r²SCAN", "program": "dft", "energy_above_hull_meV_per_atom": 0, "magnetic_order": "none"}, "notes_on_the_results": {"notes": ["In r²SCAN the crystal has no gap, so any laser would be in resonance.", "A separate calculation of its harmonic spectrum, by frozen waves, found no imaginary mode at its own wavevectors."]}, "run_times": {"this_property": ["r²SCAN DFPT Γ-point phonons with their ground state (18 atoms, 396 k-points): 18 min on 16 vCPUs (AMD EPYC)."]}}